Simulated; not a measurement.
{"formula": "NbWMn4", "space_group": "F-43m", "property": "optical response and colour of a metal", "method": {"name": "r²SCAN", "program": "dft", "known_error": "In our tests on 21 metals, its reflectance near 633 nm missed the measured one by 4 percentage points in the median, but by 19 to 28 in copper, TiN and AuAl₂, and in an earlier test by 38 in VN."}, "notes": ["The spectrum is that of independent particles, without local fields or spin–orbit coupling. The free electrons' damping isn't calculated, but taken as 0.1 eV. The transitions between bands are smeared by 0.1 eV, and their lifetimes, which would smooth peaks and dips, are left out.", "A reflectance is a flat surface's at normal incidence, and the colour is that of its mirror reflection in daylight. They and ε are means over polarisations. The film is free-standing and has that mean ε, and the sunlight is AM1.5G. The sphere is far smaller than the wavelength, and a value for a range is a mean over photon energy.", "These are the figures of the magnetic order that is given, and can change much with that order. The plasma energy and colour can be far off if the moments are false. Its magnetic order, with its orbitals, has less symmetry than the structure, and so adds to any difference between polarisations. Domains, or warmth, would average that part out.", "The lowest plasmon is taken as the first energy at which ε₁ rises through zero with an ε₂ under 2, or under 5 if that zero is sharp. The strongest peak of energy loss can lie far higher. Over 8 eV ε₁ often grazes zero, so the plasmon can be many eV wide, and another zero could have counted. Its energy hasn't been tested against measurement.", "The remaining notes are on the crystal's structure and ground state.", "r²SCAN can give a metal moments that are too large, or that the real one lacks, and can choose the wrong order."], "caution": "The crystal's structure or ground state is in some doubt; see the notes after the results.", "values": {"unscreened_plasma_energy_of_free_electrons_eV": 1.7, "polarisation_of_plasmon_and_onset": "in the direction in which the crystal conducts best", "lowest_plasmon_eV": 19.58, "interband_onset_eV": null, "reflectance_percent": {"450 nm": 54, "550 nm": 57, "633 nm": 59, "650 nm": 59}, "permittivity_at_633_nm": {"ε1": 1.9, "ε2": 30}, "interband_ε2": {"0.5 eV": 79, "0.75 eV": 56, "1 eV": 42, "1.25 eV": 41, "1.5 eV": 38, "2 eV": 29, "3 eV": 22, "5 eV": 12}, "colour_CIELAB": {"L*": 80, "a*": 0, "b*": 2, "C*": 2}, "sunlight_absorbed_by_an_opaque_piece_percent": 40, "daylight_through_a_10_nm_film_percent": 16, "width_of_hyperbolic_range_eV": null, "absorption_of_a_small_sphere_in_water_um2_per_um3": {"400 to 700 nm": 10, "700 to 1350 nm": 3.4}, "mean_interband_ε2_from_800_to_2500_nm": 48}, "structure": {"cell": {"a": 6.963}, "sites": [["Nb", "4a", 0, 0, 0], ["W", "4c", 0.25, 0.25, 0.25], ["Mn", "16e", 0.6249, 0.6249, 0.6249]], "relaxed_in": "r²SCAN", "starting_structure": "a calculated one from the Alexandria database"}, "ground_state": {"method": "r²SCAN", "program": "dft", "energy_above_hull_meV_per_atom": 104, "magnetic_order": "antiferromagnetic"}, "notes_on_the_results": {"notes": ["The free electrons' plasma energy is 1.70 eV (1.8 along c, 1.7 along b and 1.6 along a). The plasmon is given for light polarised in the direction in which the crystal conducts best. That polarisation's ε₁ first rises through zero at 2.68 eV, but with an ε₂ of 20 that is too damped to count as a plasmon. The lowest zero that is sharp, or has little loss, is the plasmon at 19.58 eV.", "For light polarised in the direction in which the crystal conducts best, the ε₂ of the transitions between bands is already over 1 at 0.3 eV, the lowest energy that is looked at, so no onset is given. A clear window, in which it stays under 1 just above the plasmon, is looked for only where the plasmon lies under 5 eV.", "At 633 nm, by axis, ε is −2.4 + 34i along c, 2.9 + 27i along b and 5.3 + 29i along a. Depending on the polarisation, the reflectance runs from 57 to 63%, a contrast of 6 points.", "The absorption of a small sphere of it in water has no strong, clear peak between 0.5 and 5 eV, but rises to 43 μm² per μm³ by 5 eV. The sphere's plasmon needs ε₁ near −3.5 and a small ε₂.", "From 1.90 eV to 2.67 eV, ε₁ is negative for one polarisation and positive for another, and that is the widest of several such stretches. But to count as hyperbolic it has to be larger in size than ε₂ in both, and no such range is 0.05 eV wide. Within that stretch it comes nearest at 2.48 eV, where ε is −2.8 + 22i along c and 3.5 + 25i along b.", "The order of its spins splits polarisations that the structure makes alike, so its contrast between polarisations and any hyperbolic range may owe something to that order, and aren't given as values.", "The remaining notes are on the crystal's structure and ground state.", "Another structure of this formula, one built by analogy with a form of TaWFe₄, in space group P-3m1, lies 46 meV per atom below the crystal.", "In its magnetic order, a distortion strains the crystal by up to 0.6% and shifts atoms by up to 0.05 Å, which is averaged out in the structure that is given."]}, "run_times": {"this_property": ["r²SCAN single point with independent-particle optics (12 atoms, 500 k-points, 202 bands, k·p interpolation between the k-points, spin-polarised): 2.5 min on 16 vCPUs (AMD EPYC)."]}}